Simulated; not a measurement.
{"formula": "SrSc2O4", "space_group": "Cmcm", "property": "elastic stiffness", "method": {"name": "r²SCAN, from the stresses under strains of about 1% with the atoms relaxed, at 0 K", "program": "dft", "known_error": "In our tests of r²SCAN on semiconductors and insulators without moments, the bulk modulus was typically 6% from the measured one (167 crystals), and the shear modulus 4%, mostly too high (57)."}, "notes": ["The constants are the independent ones, in Voigt's notation, with x along a and y in the plane of a and b.", "The first three moduli are a polycrystal's, as Hill's means of Reuss's and Voigt's bounds, and they give the sound speeds and the Debye temperature. The hydrostatic bulk modulus is a single crystal's, in the limit of zero pressure. The minimum conductivity is Cahill's estimate of what vibrations alone would carry in the same solid fully disordered, at high temperature, and isn't the crystal's.", "An elastically stable crystal can still have unstable vibrations.", "The remaining notes are on the crystal's structure and ground state.", "The gap in r²SCAN is typically 20 to 30% too narrow, by our tests."], "caution": "The crystal's structure or ground state is in some doubt; see the notes after the results.", "values": {"bulk_modulus_GPa": 155, "shear_modulus_GPa": 85.9, "young_modulus_GPa": 217, "poisson_ratio": 0.27, "elastically_stable": true, "elastic_constants_GPa": {"C11": 319, "C12": 75.5, "C13": 73.9, "C22": 259, "C23": 127, "C33": 262, "C44": 101, "C55": 70.2, "C66": 81.2}, "density_g_per_cm3": 4.56, "hydrostatic_bulk_modulus_GPa": 155, "bulk_modulus_bounds_GPa": [155, 155], "shear_modulus_bounds_GPa": [83.8, 88.0], "universal_anisotropy_index": 0.26, "bulk_over_shear_modulus": 1.8, "young_moduli_along_x_y_z_GPa": [290, 192, 195], "linear_compressibilities_along_x_y_z_per_TPa": [2.11, 2.19, 2.16], "longitudinal_sound_speed_km_per_s": 7.69, "transverse_sound_speed_km_per_s": 4.34, "mean_sound_speed_km_per_s": 4.83, "debye_temperature_K": 618, "minimum_lattice_thermal_conductivity_W_per_m_K": 1.7}, "measured": ["Measured on SrSc2O4 (Pnma): density 4.59 g/cm³."], "structure": {"cell": {"a": 3.179, "b": 10.447, "c": 10.6}, "sites": [["Sr", "4c", 0, 0.1115, 0.25], ["Sc", "8f", 0, 0.3649, 0.0706], ["O", "4a", 0, 0, 0], ["O", "4c", 0, 0.4355, 0.25], ["O", "8f", 0, 0.2629, 0.6045]], "relaxed_in": "r²SCAN", "starting_structure": "a calculated one from the Materials Project"}, "ground_state": {"method": "r²SCAN", "program": "dft", "energy_above_hull_meV_per_atom": 32, "magnetic_order": "none"}, "notes_on_the_results": {"notes": ["The remaining notes are on the crystal's structure and ground state.", "The crystal lies 32 meV per atom above another structure of this formula, one from the Materials Project in space group Pnma."]}, "run_times": {"this_property": ["r²SCAN relaxation in a fixed cell for the elastic constants, 7 runs (14 atoms, 96 k-points): from 8 s to 15 s (both of those: 5 steps) on 16 vCPUs, summing to 72 s."]}}